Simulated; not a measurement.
{"series": "Responses to fields and strains: Fluorite oxides with 2 Y on cation sites and 1 anion vacancy, in a cell of 32 formula units, as a (001) film at +3% strain", "what_changes": "the host", "about": "These values are gathered from the members' own records, and the series may have further members that aren't given here. A pair of members is compared in the methods that have both. The methods disagree on it if two put it in opposite orders, each by more than any stated margin, and it's otherwise too close to tell if one is within that margin. Signs are counted likewise. A percentage is null where the mean size is within the margin. Agreement between methods doesn't show that they're right.", "quantities": [{"quantity": "the polar phase's static permittivity normal to the film", "methods_and_checks": ["DFT, for one domain at 0 K, from structures that the learned potential PET-MAD proposed. Each functional has its own relaxations. Against measurements, the static permittivity of stress-free cells in r²SCAN+rVV10 had errors of −31 to +145% (8 values) in HfO2 and its alloys and −11 to +27% (6 values) in ZrO2 and its alloys."], "members": [{"member": "Hf0.5Zr0.5O2", "r²SCAN+rVV10": 28.3, "PBEsol": 29.5, "LDA": 26.6}, {"member": "HfO2", "r²SCAN+rVV10": 26.5, "PBEsol": 27.8, "LDA": 24.6}, {"member": "ZrO2", "r²SCAN+rVV10": 31.7, "PBEsol": 32.6, "LDA": 29.4}], "agreement": {"margin": 0.3, "all methods": {"on_each_member's_sign": {"agree": 3, "disagree": 0}, "on_each_pair's_order": {"agree": 3, "disagree": 0}}, "PBEsol against r²SCAN+rVV10": {"on_each_member's_sign": {"agree": 3, "disagree": 0}, "on_each_pair's_order": {"agree": 3, "disagree": 0}, "mean_difference": 1.13, "mean_absolute_difference_as_percent_of_the_mean_size": 3.9, "mean_absolute_difference_in_changes_between_members_as_percent_of_their_mean_size": 7.7}, "LDA against r²SCAN+rVV10": {"on_each_member's_sign": {"agree": 3, "disagree": 0}, "on_each_pair's_order": {"agree": 3, "disagree": 0}, "mean_difference": -1.97, "mean_absolute_difference_as_percent_of_the_mean_size": 6.8, "mean_absolute_difference_in_changes_between_members_as_percent_of_their_mean_size": 11.5}}}, {"quantity": "the polar phase's e33, in C/m²", "methods_and_checks": ["DFT, for one domain at 0 K, from structures that the learned potential PET-MAD proposed. Each functional has its own relaxations. Signs are for an axis along the polarisation, as counted from the fluorite structure. This quantity wasn't checked against measurements in HfO2 or ZrO2."], "members": [{"member": "Hf0.5Zr0.5O2", "r²SCAN+rVV10": -2.38, "PBEsol": -2.32, "LDA": -2.3}, {"member": "HfO2", "r²SCAN+rVV10": -2.55, "PBEsol": -2.51, "LDA": -2.27}, {"member": "ZrO2", "r²SCAN+rVV10": -2.42, "PBEsol": -2.35, "LDA": -2.41}], "agreement": {"margin": 0.015, "all methods": {"on_each_member's_sign": {"agree": 3, "disagree": 0}, "on_each_pair's_order": {"agree": 1, "disagree": 2}}, "PBEsol against r²SCAN+rVV10": {"on_each_member's_sign": {"agree": 3, "disagree": 0}, "on_each_pair's_order": {"agree": 3, "disagree": 0}, "mean_difference": 0.0567, "mean_absolute_difference_as_percent_of_the_mean_size": 2.3, "mean_absolute_difference_in_changes_between_members_as_percent_of_their_mean_size": 17.6}, "LDA against r²SCAN+rVV10": {"on_each_member's_sign": {"agree": 3, "disagree": 0}, "on_each_pair's_order": {"agree": 1, "disagree": 2}, "mean_difference": 0.123, "mean_absolute_difference_as_percent_of_the_mean_size": 5.0, "mean_absolute_difference_in_changes_between_members_as_percent_of_their_mean_size": 158.8}}}, {"quantity": "the polar phase's d33 with its plane clamped, in pm/V", "methods_and_checks": ["DFT, for one domain at 0 K, from structures that the learned potential PET-MAD proposed. Each functional has its own relaxations. Signs are for an axis along the polarisation, as counted from the fluorite structure. This quantity wasn't checked against measurements in HfO2 or ZrO2."], "members": [{"member": "Hf0.5Zr0.5O2", "r²SCAN+rVV10": -7.55, "PBEsol": -7.71, "LDA": -7.13}, {"member": "HfO2", "note": "Its own record lists a doubt. The polar phase's softest strain has a modulus of 37 GPa in r²SCAN+rVV10, 32 GPa in PBEsol and 56 GPa in LDA, so the constants d that involve it are uncertain.", "r²SCAN+rVV10": -8.26, "PBEsol": -8.61, "LDA": -6.85}, {"member": "ZrO2", "note": "Its own record lists a doubt. The polar phase's softest strain has a modulus of 35 GPa in r²SCAN+rVV10, 32 GPa in PBEsol and 52 GPa in LDA, so the constants d that involve it are uncertain.", "r²SCAN+rVV10": -7.89, "PBEsol": -7.99, "LDA": -7.64}], "agreement": {"margin": 0.05, "all methods": {"on_each_member's_sign": {"agree": 3, "disagree": 0}, "on_each_pair's_order": {"agree": 1, "disagree": 2}}, "PBEsol against r²SCAN+rVV10": {"on_each_member's_sign": {"agree": 3, "disagree": 0}, "on_each_pair's_order": {"agree": 3, "disagree": 0}, "mean_difference": -0.203, "mean_absolute_difference_as_percent_of_the_mean_size": 2.6, "mean_absolute_difference_in_changes_between_members_as_percent_of_their_mean_size": 35.2}, "LDA against r²SCAN+rVV10": {"on_each_member's_sign": {"agree": 3, "disagree": 0}, "on_each_pair's_order": {"agree": 1, "disagree": 2}, "mean_difference": 0.693, "mean_absolute_difference_as_percent_of_the_mean_size": 8.8, "mean_absolute_difference_in_changes_between_members_as_percent_of_their_mean_size": 163.4}}}, {"quantity": "the tetragonal phase's static permittivity normal to the film, with its fourfold axis in the film's plane", "methods_and_checks": ["DFT, for one domain at 0 K, from structures that the learned potential PET-MAD proposed. Each functional has its own relaxations. Against measurements, the static permittivity of stress-free cells in r²SCAN+rVV10 had errors of −31 to +145% (8 values) in HfO2 and its alloys and −11 to +27% (6 values) in ZrO2 and its alloys."], "members": [{"member": "Hf0.5Zr0.5O2", "note": "In every method the tetragonal cell has distorted with the cell's own period, and only 4 to 8% of the Hf and Zr that could have eight bonds keep them. That can halve its permittivity.", "r²SCAN+rVV10": 28.5, "r²SCAN": 32.4, "PBEsol": 31.8, "LDA": 28.6}, {"member": "HfO2", "note": "In every method the tetragonal cell has distorted with the cell's own period, and only 0 to 8% of the Hf and Zr that could have eight bonds keep them. That can halve its permittivity.", "r²SCAN+rVV10": 27.0, "r²SCAN": 27.8, "PBEsol": 28.6, "LDA": 26.3}], "agreement": {"margin": 0.3, "all methods": {"on_each_member's_sign": {"agree": 2, "disagree": 0}, "on_each_pair's_order": {"agree": 1, "disagree": 0}}, "r²SCAN against r²SCAN+rVV10": {"on_each_member's_sign": {"agree": 2, "disagree": 0}, "on_each_pair's_order": {"agree": 1, "disagree": 0}, "mean_difference": 2.35, "mean_absolute_difference_as_percent_of_the_mean_size": 8.5, "mean_absolute_difference_in_changes_between_members_as_percent_of_their_mean_size": 206.7}, "PBEsol against r²SCAN+rVV10": {"on_each_member's_sign": {"agree": 2, "disagree": 0}, "on_each_pair's_order": {"agree": 1, "disagree": 0}, "mean_difference": 2.45, "mean_absolute_difference_as_percent_of_the_mean_size": 8.8, "mean_absolute_difference_in_changes_between_members_as_percent_of_their_mean_size": 113.3}, "LDA against r²SCAN+rVV10": {"on_each_member's_sign": {"agree": 2, "disagree": 0}, "on_each_pair's_order": {"agree": 1, "disagree": 0}, "mean_difference": -0.3, "mean_absolute_difference_as_percent_of_the_mean_size": 1.4, "mean_absolute_difference_in_changes_between_members_as_percent_of_their_mean_size": 53.3}}}, {"quantity": "the monoclinic phase's static permittivity normal to the film, with its long axis (when stress-free) in the film's plane and its twofold axis in the film's plane", "methods_and_checks": ["DFT, for one domain at 0 K, from structures that the learned potential PET-MAD proposed. Each functional has its own relaxations. Against measurements, the static permittivity of stress-free cells in r²SCAN+rVV10 had errors of −31 to +145% (8 values) in HfO2 and its alloys and −11 to +27% (6 values) in ZrO2 and its alloys."], "members": [{"member": "Hf0.5Zr0.5O2", "r²SCAN+rVV10": 20.2, "r²SCAN": 20.6, "PBEsol": 21.2, "LDA": 20.1}, {"member": "HfO2", "r²SCAN+rVV10": 19.2, "r²SCAN": 19.7, "PBEsol": 20.3, "LDA": 19.4}, {"member": "ZrO2", "r²SCAN+rVV10": 21.4, "r²SCAN": 21.9, "PBEsol": 22.4, "LDA": 21.2}], "agreement": {"margin": 0.2, "all methods": {"on_each_member's_sign": {"agree": 3, "disagree": 0}, "on_each_pair's_order": {"agree": 3, "disagree": 0}}, "r²SCAN against r²SCAN+rVV10": {"on_each_member's_sign": {"agree": 3, "disagree": 0}, "on_each_pair's_order": {"agree": 3, "disagree": 0}, "mean_difference": 0.467, "mean_absolute_difference_as_percent_of_the_mean_size": 2.3, "mean_absolute_difference_in_changes_between_members_as_percent_of_their_mean_size": 4.5}, "PBEsol against r²SCAN+rVV10": {"on_each_member's_sign": {"agree": 3, "disagree": 0}, "on_each_pair's_order": {"agree": 3, "disagree": 0}, "mean_difference": 1.03, "mean_absolute_difference_as_percent_of_the_mean_size": 5.1, "mean_absolute_difference_in_changes_between_members_as_percent_of_their_mean_size": 4.5}, "LDA against r²SCAN+rVV10": {"on_each_member's_sign": {"agree": 3, "disagree": 0}, "on_each_pair's_order": {"agree": 3, "disagree": 0}, "mean_difference": -0.0333, "mean_absolute_difference_as_percent_of_the_mean_size": 0.8, "mean_absolute_difference_in_changes_between_members_as_percent_of_their_mean_size": 18.2}}}]}